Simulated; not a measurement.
{"material": "amorphous SiO₂/largely crystalline HfO₂ with an oxide layer of 75% Ta and 25% Ca", "family": "dipole layers between amorphous silica and largely crystalline hafnia", "design": {"dopant": "Ca", "codopant": "Ta", "share": 75}, "added_cations_1e14_per_cm2": {"Ca": 1.81, "Ta": 5.44}, "method": "Learned potentials made this structure. NEP89 quenched the two films, and PET-MAD relaxed them, and then, with every mass set to 25 u, melted the middle of the stack at 5000 K, held it at 3200 K for 4.5 ps, cooled it to 1400 K in 9 ps and then to 100 K, and relaxed it. r²SCAN at 500 eV (PAW, Γ point, dipole correction) then relaxed it for up to 12 steps, towards 0.12 eV/Å. Atoms tagged 0 stayed where the potentials put them, and those tagged 2 moved as one body. The undoped stacks' and crystalline oxides' values were calculated beforehand in the DFT code, with the same PAW files. A threshold shift is the vacuum step of a blank, which is the same stack with a layer of HfO₂, less this stack's.", "check_against_measurements": "This method missed its check: for six elements, differences between mean shifts were 0.32 V off, where 0.25 was allowed and predicting no change gives 0.44. That supports a large change's direction, and not its size. The other quantities are unchecked. No measured shift was compared for Ca.", "limits": "There is no silicon channel, gate metal or fixed charge, and the layer was put at the interface by hand. The potentials have no explicit long-range electrostatics. PET-MAD's energies favour large dipoles more than r²SCAN's do, so it probably exaggerates differences between layers. The slab's free faces can set its gap. The melt's height is fixed by an assumed volume for each oxide, which the added thickness mostly repeats.", "note": "This is one small glass. Its step scatters from glass to glass by 0.6 to 1.2 V, depending on the layer, so only the mean of many is a prediction. A state's shares are as the DFT code divides it among the atoms, and another division would give other shares.", "zero_of_the_shifts": "The blank only adds HfO₂ to HfO₂, which should shift nothing, yet its vacuum step lies 0.26 ± 0.05 V from that of the stack with no layer, for an unknown cause. So the zero of these shifts is unsure by about that much, and those from the blank were mostly more negative than the measured ones.", "threshold_shift_of_all_cells_V": {"mean": -0.268, "standard_error": 0.07, "cells": 128, "mean_from_the_stack_with_no_layer": -0.003}, "r2SCAN": {"vacuum_step_hafnia_less_silica_eV": -0.086, "slab_gap_eV": 3.33, "highest_filled_state_shares": {"O": 0.95, "Si": 0.0, "Hf": 0.05, "Ca": 0.0, "Ta": 0.0}, "lowest_empty_state_shares": {"O": 0.35, "Si": 0.01, "Hf": 0.05, "Ca": 0.01, "Ta": 0.58}, "threshold_shift_V": -0.941, "largest_force_left_eV_per_angstrom": 0.549, "dopants": {"Ca": {"effective_coordination_number": 5.02, "oxygen_bond_angstrom": 2.373, "share_of_its_oxygens_on_Si": 0.55, "share_of_its_oxygens_on_Hf": 0.55}, "Ta": {"effective_coordination_number": 4.79, "oxygen_bond_angstrom": 1.926, "share_of_its_oxygens_on_Si": 0.3, "share_of_its_oxygens_on_Hf": 0.56}}, "Si_O_Si_bridges": 40, "oxygens_on_one_Si": 15, "O_O_bonds": 0}, "structure_from_the_learned_potentials": {"cell_angstrom": [10.5, 10.5, 29.0], "elements": "O Si O Si O O O O O O Si O Si O O O O Si O Si O O O Si O O Si O O O O Si Si Si O O Si O Si O O O O O O O Si Si Si O Si O Si Si O Si O O O O Si O Si Si O O O O O O Si O O Hf O O O O O O O Hf O O Hf O O Hf Hf Hf Hf O O O O O Hf O O O O O Hf O Hf Hf Hf O Hf O Hf Hf O O O Hf O Hf Hf O O O O Hf O O O O O O Hf O O Hf O O Hf O O Hf Hf O O O O O O O O Ca Ca O O O O O Ta Ta O O O Ta Ta Ta O O O Ta O", "tags": "1000110001011011010110111001100111110001110011100010011110000100000001001121121222111222111222112121122121211221121121122122122221122211211222111111111111111111111111111", "positions_angstrom": [[1.827, 1.04, 15.322], [8.499, 0.38, 6.244], [6.005, 5.307, 7.836], [9.253, 5.872, 6.779], [7.069, 1.436, 11.987], [7.284, 3.707, 9.177], [2.183, 1.842, 8.025], [8.112, 10.235, 7.687], [0.698, 2.908, 6.104], [6.147, 9.221, 9.36], [9.8, 2.844, 6.951], [9.276, 5.264, 10.103], [1.007, 1.869, 9.118], [5.594, 0.103, 7.218], [0.923, 3.054, 10.269], [1.257, 0.561, 9.998], [1.512, 9.627, 7.693], [8.352, 9.074, 11.487], [10.091, 1.973, 8.288], [9.528, 6.803, 9.635], [4.935, 4.182, 10.117], [7.318, 10.379, 5.232], [6.93, 1.228, 9.351], [5.479, 4.682, 11.629], [6.839, 9.242, 12.05], [7.854, 5.862, 5.947], [1.434, 7.113, 5.93], [2.023, 8.418, 19.185], [2.753, 8.36, 9.692], [1.994, 0.681, 5.664], [9.397, 4.352, 7.318], [0.537, 9.048, 19.357], [1.052, 0.184, 11.553], [10.448, 2.836, 11.548], [2.257, 5.071, 13.215], [9.132, 9.051, 12.925], [5.011, 2.874, 6.029], [5.503, 6.865, 5.729], [4.252, 7.87, 5.737], [8.621, 7.793, 10.545], [0.687, 9.106, 11.409], [0.047, 1.351, 12.16], [9.069, 6.907, 8.042], [4.816, 9.271, 5.021], [0.589, 6.979, 10.043], [2.64, 7.433, 12.028], [8.104, 4.248, 10.402], [2.5, 8.381, 8.085], [2.096, 2.129, 6.42], [8.59, 2.023, 6.222], [1.638, 7.894, 10.88], [5.71, 4.23, 5.448], [5.738, 3.947, 8.712], [0.671, 5.11, 13.589], [0.175, 6.635, 13.307], [7.862, 1.264, 10.638], [10.42, 4.023, 12.594], [1.685, 7.072, 7.549], [0.053, 6.23, 5.811], [9.991, 10.393, 5.938], [1.025, 9.971, 6.163], [7.118, 4.829, 11.516], [6.66, 10.376, 8.4], [6.28, 5.552, 6.235], [3.852, 8.416, 7.204], [5.303, 1.534, 5.147], [3.381, 3.003, 5.995], [5.571, 2.79, 7.574], [1.128, 8.597, 5.335], [6.453, 1.864, 14.411], [5.718, 0.02, 5.594], [2.946, 6.941, 5.244], [10.42, 4.362, 18.059], [4.612, 6.425, 16.629], [6.329, 9.157, 22.159], [10.055, 7.869, 19.808], [0.966, 10.331, 20.336], [6.326, 3.911, 22.161], [2.954, 5.931, 18.139], [8.079, 3.584, 23.972], [8.079, 8.836, 23.972], [4.577, 5.025, 22.454], [9.466, 9.312, 15.869], [10.199, 9.89, 18.242], [9.903, 5.93, 19.516], [9.828, 9.159, 22.156], [1.085, 1.142, 23.919], [8.077, 10.274, 22.446], [0.272, 0.308, 16.53], [2.763, 0.865, 19.763], [2.849, 3.93, 19.211], [9.831, 1.184, 21.965], [4.579, 1.142, 23.918], [2.825, 3.912, 22.161], [6.26, 10.171, 17.89], [5.104, 5.604, 14.704], [4.579, 10.272, 22.447], [4.504, 10.345, 20.29], [1.076, 3.582, 23.979], [7.34, 7.784, 18.966], [4.109, 8.322, 17.023], [6.328, 6.435, 21.97], [2.827, 7.688, 23.551], [7.951, 10.296, 20.337], [2.827, 2.436, 23.546], [3.176, 1.869, 16.705], [9.828, 2.438, 23.547], [2.298, 0.248, 12.512], [8.522, 7.504, 17.075], [1.074, 8.836, 23.973], [1.078, 5.023, 22.454], [1.312, 5.44, 16.767], [3.902, 2.211, 18.656], [2.83, 1.189, 21.959], [8.308, 5.651, 17.828], [3.114, 6.951, 19.925], [4.574, 3.582, 23.975], [6.394, 6.074, 19.584], [2.893, 10.039, 14.253], [9.831, 3.908, 22.16], [8.071, 1.146, 23.916], [1.322, 5.386, 20.172], [1.084, 6.395, 23.923], [1.077, 10.275, 22.446], [8.137, 5.271, 20.34], [2.832, 6.438, 21.967], [2.826, 9.163, 22.164], [9.828, 6.434, 21.969], [8.08, 6.394, 23.925], [8.054, 2.879, 18.639], [6.312, 9.412, 19.772], [6.326, 1.185, 21.96], [4.579, 8.832, 23.972], [6.329, 7.686, 23.551], [2.269, 3.629, 17.226], [7.466, 3.964, 15.782], [9.828, 7.691, 23.548], [4.974, 7.647, 19.898], [1.978, 0.603, 17.835], [6.326, 2.437, 23.544], [8.08, 5.024, 22.452], [4.578, 6.392, 23.929], [6.453, 7.615, 16.421], [4.561, 3.137, 15.85], [8.864, 6.952, 15.192], [8.796, 10.442, 10.687], [3.933, 8.186, 14.163], [1.223, 8.963, 14.685], [5.596, 5.376, 17.933], [9.503, 1.35, 19.719], [4.935, 8.465, 10.989], [0.042, 6.868, 17.46], [4.854, 6.13, 12.017], [2.788, 6.202, 15.497], [4.347, 5.074, 20.275], [4.619, 10.476, 13.019], [5.905, 3.635, 14.754], [3.585, 6.424, 13.619], [0.391, 4.732, 15.13], [5.259, 3.697, 12.873], [9.741, 1.965, 16.727], [9.995, 8.171, 14.328], [5.552, 9.369, 16.406], [8.789, 3.657, 17.244], [4.246, 0.231, 15.76], [1.68, 2.555, 19.954], [8.867, 2.761, 10.825], [6.344, 0.261, 13.373], [6.727, 9.72, 14.884]]}, "structure_after_r2SCAN": {"cell_angstrom": [10.5, 10.5, 29.0], "elements": "O Si O Si O O O O O O Si O Si O O O O Si O Si O O O Si O O Si O O O O Si Si Si O O Si O Si O O O O O O O Si Si Si O Si O Si Si O Si O O O O Si O Si Si O O O O O O Si O O Hf O O O O O O O Hf O O Hf O O Hf Hf Hf Hf O O O O O Hf O O O O O Hf O Hf Hf Hf O Hf O Hf Hf O O O Hf O Hf Hf O O O O Hf O O O O O O Hf O O Hf O O Hf O O Hf Hf O O O O O O O O Ca Ca O O O O O Ta Ta O O O Ta Ta Ta O O O Ta O", "tags": "1000110001011011010110111001100111110001110011100010011110000100000001001121121222111222111222112121122121211221121121122122122221122211211222111111111111111111111111111", "positions_angstrom": [[1.666, 0.824, 15.214], [8.499, 0.38, 6.244], [6.005, 5.307, 7.836], [9.253, 5.872, 6.779], [7.095, 1.154, 12.151], [7.274, 3.66, 9.141], [2.183, 1.842, 8.025], [8.112, 10.235, 7.687], [0.698, 2.908, 6.104], [6.141, 9.171, 9.294], [9.8, 2.844, 6.951], [9.25, 5.144, 10.054], [1.002, 1.832, 9.114], [5.594, 0.103, 7.218], [0.874, 2.991, 10.271], [1.27, 0.518, 9.974], [1.512, 9.627, 7.693], [8.358, 8.89, 11.518], [10.091, 1.973, 8.288], [9.506, 6.695, 9.63], [4.901, 4.145, 10.084], [7.318, 10.379, 5.232], [6.883, 1.162, 9.445], [5.428, 4.581, 11.616], [6.826, 8.984, 12.017], [7.854, 5.862, 5.947], [1.434, 7.113, 5.93], [1.536, 7.806, 19.004], [2.731, 8.298, 9.692], [1.994, 0.681, 5.664], [9.397, 4.352, 7.318], [0.098, 8.521, 19.109], [1.023, 0.132, 11.521], [10.35, 2.724, 11.498], [2.162, 4.793, 13.044], [9.159, 8.764, 12.921], [5.011, 2.874, 6.029], [5.503, 6.865, 5.729], [4.252, 7.87, 5.737], [8.58, 7.638, 10.534], [0.678, 9.055, 11.354], [-0.047, 1.245, 12.105], [9.069, 6.907, 8.042], [4.816, 9.271, 5.021], [0.566, 6.886, 10.034], [2.538, 7.329, 12.048], [8.073, 4.144, 10.4], [2.5, 8.381, 8.085], [2.096, 2.129, 6.42], [8.59, 2.023, 6.222], [1.603, 7.822, 10.857], [5.71, 4.23, 5.448], [5.738, 3.947, 8.712], [0.607, 4.829, 13.535], [0.194, 6.398, 13.486], [7.806, 1.085, 10.745], [10.217, 3.957, 12.468], [1.685, 7.072, 7.549], [0.053, 6.23, 5.811], [9.991, 10.393, 5.938], [1.025, 9.971, 6.163], [7.068, 4.734, 11.495], [6.66, 10.376, 8.4], [6.28, 5.552, 6.235], [3.852, 8.416, 7.204], [5.303, 1.534, 5.147], [3.381, 3.003, 5.995], [5.571, 2.79, 7.574], [1.128, 8.597, 5.335], [5.778, 1.48, 14.269], [5.718, 0.02, 5.594], [2.946, 6.941, 5.244], [10.192, 4.082, 17.912], [4.284, 6.01, 16.592], [5.852, 8.559, 22.022], [9.521, 7.289, 19.261], [0.524, 9.699, 20.21], [5.85, 3.312, 22.023], [2.556, 5.452, 18.037], [7.603, 2.986, 23.834], [7.602, 8.238, 23.835], [4.1, 4.426, 22.317], [9.054, 8.976, 15.818], [9.903, 9.529, 18.058], [9.385, 5.32, 19.484], [9.351, 8.56, 22.019], [0.609, 0.544, 23.782], [7.601, 9.675, 22.309], [0.114, -0.157, 16.318], [2.323, 0.327, 19.622], [2.252, 3.408, 19.125], [9.354, 0.586, 21.828], [4.103, 0.544, 23.781], [2.349, 3.313, 22.024], [5.9, 9.694, 17.785], [4.886, 5.271, 14.636], [4.103, 9.674, 22.31], [4.03, 9.786, 20.143], [0.6, 2.984, 23.842], [6.812, 7.217, 18.866], [3.816, 7.89, 17.103], [5.852, 5.836, 21.832], [2.351, 7.09, 23.413], [7.519, 9.706, 20.203], [2.351, 1.837, 23.409], [2.935, 1.524, 16.648], [9.352, 1.84, 23.41], [2.216, 0.241, 12.535], [8.131, 7.046, 16.935], [0.597, 8.237, 23.836], [0.601, 4.425, 22.316], [1.025, 5.135, 16.589], [3.464, 1.778, 18.692], [2.354, 0.59, 21.822], [8.134, 5.232, 17.626], [2.662, 6.426, 19.847], [4.097, 2.984, 23.837], [5.854, 5.557, 19.58], [2.654, 9.763, 14.193], [9.355, 3.309, 22.023], [7.594, 0.547, 23.779], [0.822, 4.837, 20.116], [0.608, 5.797, 23.786], [0.6, 9.676, 22.308], [7.622, 4.69, 20.196], [2.356, 5.84, 21.829], [2.35, 8.564, 22.027], [9.351, 5.836, 21.832], [7.603, 5.796, 23.787], [7.942, 2.437, 18.427], [5.857, 8.892, 19.623], [5.85, 0.587, 21.823], [4.103, 8.234, 23.835], [5.852, 7.088, 23.414], [1.905, 3.155, 17.133], [7.258, 3.466, 15.587], [9.352, 7.092, 23.411], [4.488, 7.139, 19.881], [1.752, 0.063, 17.651], [5.85, 1.839, 23.407], [7.603, 4.426, 22.314], [4.102, 5.793, 23.791], [6.092, 7.185, 16.28], [4.278, 2.905, 15.865], [8.292, 6.655, 14.937], [8.752, 10.27, 10.702], [3.718, 7.88, 14.349], [0.902, 8.916, 14.848], [5.274, 4.917, 17.834], [9.144, 0.78, 19.593], [4.937, 8.311, 10.904], [-0.228, 6.672, 16.587], [4.765, 6.008, 12.015], [2.556, 5.805, 15.382], [3.854, 4.556, 20.146], [4.447, 9.815, 12.756], [5.607, 3.299, 14.681], [3.421, 6.183, 13.561], [0.284, 4.206, 14.974], [5.163, 3.492, 12.748], [9.585, 1.591, 16.444], [9.693, 7.775, 14.449], [5.181, 8.924, 16.294], [8.649, 3.181, 17.001], [3.983, -0.145, 15.654], [1.087, 1.948, 19.766], [8.764, 2.616, 10.821], [6.073, -0.126, 13.308], [6.45, 9.379, 14.818]]}, "run_times": ["melt and quench of 2 cells with the learned potential PET-MAD, 64 runs (169 atoms): 2,121 to 4,996 s each on 4 vCPUs (AMD EPYC, Intel Xeon).", "r²SCAN relaxation, 128 runs (169 atoms): 104 to 1,045 s each on 16 vCPUs (AMD EPYC, Intel Xeon).", "HSE06 single point, 4 runs (169 atoms): 406 to 755 s each on 16 vCPUs (AMD EPYC)."]}